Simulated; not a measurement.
{"formula": "Sr3Ge2N2", "space_group": "P2_1/m", "property": "Seebeck coefficient against doping and temperature", "of": {"carriers": "electrons"}, "method": {"name": "Boltzmann equation at a constant relaxation time, on r²SCAN's bands with spin–orbit coupling", "program": "The DFT code and BoltzTraP2 26.3.1", "known_error": "In our tests on six undoped semimetals at 300 K, it had the wrong sign in four, and missed the measured coefficients by 9 to 177 μV/K. In later tests with the DFT code on ScAs and WSi₂, whose bands overlap by over 1 eV, it had the right signs, and missed their small coefficients by up to 7 μV/K. Our only test on a doped crystal whose bands overlap by over 0.1 eV in r²SCAN was Cu₃SbSe₄, which is really a semiconductor, and there it missed measured coefficients by up to 340 μV/K."}, "notes": ["Each mass is that of one parabolic band with as many electrons and the same conductivity or Seebeck coefficient. Those are of the electrons alone, and count the undoped crystal's own among them. The Seebeck mass is null where no such band was found.", "While one sign of carrier conducts, the coefficient depends on how the relaxation time changes with energy, and not on its length. The second set of values has scattering in proportion to the density of states, which in doped crystals missed measurements by more, nearly always falling short, and sometimes had the wrong sign. Among undoped semimetals it had the measured sign in CoSi, NbP, NbAs, TaAs and ScAs, but on r²SCAN's bands not in Fe₂VAl.", "Doping only moves the Fermi level in the static crystal's bands, which is crude at 10²¹ per cm³. Phonon drag and polarons are left out, and whether the crystal can be so doped or so heated isn't calculated."], "caution": "Some of these results are doubtful; see the notes after them.", "values": {"net_doping_per_cm3": [1e+18, 1e+19, 1e+20, 1e+21], "seebeck_coefficient_microvolt_per_K": {"300 K": [-3, -3, -3, -2], "600 K": [-7, -7, -7, -4], "900 K": [-11, -11, -11, -6]}, "seebeck_coefficient_with_scattering_by_density_of_states_microvolt_per_K": {"300 K": [-7, -7, -7, -4], "600 K": [-14, -14, -13, -8], "900 K": [-21, -21, -20, -11]}, "seebeck_coefficient_by_axis_microvolt_per_K": {"best conducting": {"300 K": [-3, -3, -3, -2], "600 K": [-7, -7, -7, -4], "900 K": [-12, -12, -11, -6]}, "second": {"300 K": [3, 3, 3, 4], "600 K": [5, 5, 5, 8], "900 K": [6, 6, 6, 9]}, "third": {"300 K": [0, 0, 0, -2], "600 K": [-1, -1, -1, -3], "900 K": [-2, -2, -3, -5]}}, "conductivity_over_relaxation_time_1e18_per_ohm_m_s": {"300 K": [110, 110, 110, 110], "600 K": [110, 110, 110, 110], "900 K": [110, 110, 110, 110]}, "conductivity_over_relaxation_time_by_axis_1e18_per_ohm_m_s": {"best conducting": {"300 K": [310, 310, 310, 330], "600 K": [310, 310, 310, 330], "900 K": [300, 310, 310, 320]}, "second": {"300 K": [7.6, 7.6, 7.5, 7.0], "600 K": [7.5, 7.5, 7.5, 7.0], "900 K": [7.4, 7.4, 7.4, 7.0]}, "third": {"300 K": [4.8, 4.8, 4.8, 4.9], "600 K": [4.8, 4.8, 4.8, 4.9], "900 K": [4.8, 4.8, 4.8, 5.0]}}, "undoped_seebeck_coefficient_microvolt_per_K": {"300 K": -3, "600 K": -7, "900 K": -11}, "undoped_seebeck_coefficient_with_scattering_by_density_of_states_microvolt_per_K": {"300 K": -7, "600 K": -14, "900 K": -21}, "undoped_seebeck_coefficient_by_axis_microvolt_per_K": {"best conducting": {"300 K": -3, "600 K": -7, "900 K": -12}, "second": {"300 K": 3, "600 K": 5, "900 K": 6}, "third": {"300 K": 0, "600 K": -1, "900 K": -2}}, "undoped_conductivity_over_relaxation_time_1e18_per_ohm_m_s": {"300 K": 110, "600 K": 110, "900 K": 110}, "undoped_conductivity_over_relaxation_time_by_axis_1e18_per_ohm_m_s": {"best conducting": {"300 K": 310, "600 K": 310, "900 K": 300}, "second": {"300 K": 7.6, "600 K": 7.5, "900 K": 7.4}, "third": {"300 K": 4.8, "600 K": 4.8, "900 K": 4.8}}, "undoped_carriers_of_each_sign_per_cm3": {"300 K": 3.7e+21, "600 K": 3.6e+21, "900 K": 3.6e+21}, "fermi_level_above_the_conduction_band_bottom_eV": {"300 K": [0.53, 0.54, 0.55, 0.69], "600 K": [0.54, 0.54, 0.55, 0.69], "900 K": [0.54, 0.54, 0.55, 0.69]}, "conductivity_mass_in_electron_masses": {"300 K": [1.5, 1.5, 1.5, 1.6], "600 K": [1.5, 1.5, 1.5, 1.6], "900 K": [1.5, 1.5, 1.5, 1.6]}, "seebeck_mass_in_electron_masses": {"300 K": [null, null, null, null], "600 K": [0.35, 0.35, 0.34, 0.29], "900 K": [0.39, 0.39, 0.38, 0.31]}, "highest_power_factor_over_relaxation_time_1e10_W_per_m_K2_s": {"300 K": 0.12, "600 K": 0.51, "900 K": 1.3}, "doping_at_that_power_factor_per_cm3": {"300 K": 1e+17, "600 K": 1e+17, "900 K": 1e+17}, "seebeck_coefficient_at_that_power_factor_microvolt_per_K": {"300 K": -3, "600 K": -7, "900 K": -11}, "overlap_of_these_bands_eV": 1.65}, "structure": {"cell": {"a": 9.041, "b": 3.884, "c": 9.636, "beta": 112.44}, "sites": [["Sr", "2e", 0.0197, 0.25, 0.1702], ["Sr", "2e", 0.6194, 0.25, 0.8537], ["Sr", "2e", 0.8169, 0.25, 0.4433], ["Ge", "2e", 0.2568, 0.25, 0.8482], ["Ge", "2e", 0.4158, 0.25, 0.4437], ["N", "2e", 0.0694, 0.25, 0.6741], ["N", "2e", 0.1842, 0.25, 0.0067]], "relaxed_in": "r²SCAN", "starting_structure": "a measured one from the Crystallography Open Database"}, "ground_state": {"method": "r²SCAN", "program": "dft", "energy_above_hull_meV_per_atom": 0, "magnetic_order": "none"}, "notes_on_the_results": {"notes": ["The undoped crystal's own electrons and holes change the coefficient by 10 μV/K or more up to 10²¹ per cm³ at 300 K, up to 10²¹ at 600 K and up to 10²¹ at 900 K, and the second set's often at heavier doping and lower temperature too. Those values hang on the overlap, and on giving electrons and holes the same relaxation time. r²SCAN can close a real gap. HSE06 gives these bands no gap.", "The bands have an overlap of 1.65 eV, against an overlap of 1.64 eV without spin–orbit coupling. A narrow gap or an overlap can change much with the method, and these results with it.", "Within 0.3 eV of their bottom, the conduction bands have minima at a point near k = (0.5, 0.46, 0) (2 valleys). Here k is in the reciprocal axes of the conventional cell. Valleys with a barrier of under 15 meV between them count as one.", "BoltzTraP2 interpolated the bands from 791 k-points that symmetry leaves distinct, and misses further points in and around the overlap by about 1 meV.", "If the real crystal has a gap, even HSE06 may leave it too narrow or closed, since the structure was relaxed without one, which can move the bonds that set it.", "The undoped values hang on the overlap, and the coefficient above all on the assumption that electrons and holes have the same relaxation time.", "The values without an axis are for grains of all orientations side by side. In so low a symmetry the axes are the conductivity's principal ones, which are found anew at each doping and temperature. It can conduct under 5% as well along the second and along the third as it does at best, so the coefficient there is of little use, and a few carriers of the other sign can set it.", "The highest power factor is sought among the dopings of 10¹⁷ to 10²¹ per cm³ that give the coefficient the carriers' own sign, and leave the Fermi level within 0.5 eV of the overlap. At 300, 600 and 900 K it is still rising at one of those limits. At 300, 600 and 900 K its coefficient is under 100 μV/K in size, so the carriers' own conduction of heat would leave a poor thermoelectric."]}, "run_times": {"this_property": ["r²SCAN+SOC single point with band energies, 5 runs (14 atoms, 168 k-points): from 45 s (bands at 39 k-points) to 2.1 min (bands at 256 k-points) on 16 vCPUs (AMD EPYC), summing to 7.4 min.", "BoltzTraP2, band interpolation and Boltzmann transport (14 atoms, 12 bands, 791 irreducible k-points): 23 s on 4 vCPUs (AMD EPYC).", "BoltzTraP2, band interpolation and search for valleys (14 atoms, 12 bands, 791 irreducible k-points): 18 s on 4 vCPUs (AMD EPYC).", "Together these used 2.0 vCPU-hours."]}}